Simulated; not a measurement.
{"material": "amorphous SiO₂/largely crystalline HfO₂ with an oxide layer of 50% Al and 50% Na", "family": "dipole layers between amorphous silica and largely crystalline hafnia", "design": {"dopant": "Na", "codopant": "Al", "share": 50}, "added_cations_1e14_per_cm2": {"Al": 3.63, "Na": 3.63}, "method": "Learned potentials made this structure. NEP89 quenched the two films, and PET-MAD relaxed them, and then, with every mass set to 25 u, melted the middle of the stack at 5000 K, held it at 3200 K for 4.5 ps, cooled it to 1400 K in 9 ps and then to 100 K, and relaxed it. r²SCAN at 500 eV (PAW, Γ point, dipole correction) then relaxed it for up to 12 steps, towards 0.12 eV/Å. Atoms tagged 0 stayed where the potentials put them, and those tagged 2 moved as one body. The undoped stacks' and crystalline oxides' values were calculated beforehand in the DFT code, with the same PAW files. A threshold shift is the vacuum step of a blank, which is the same stack with a layer of HfO₂, less this stack's.", "check_against_measurements": "This method missed its check: for six elements, differences between mean shifts were 0.32 V off, where 0.25 was allowed and predicting no change gives 0.44. That supports a large change's direction, and not its size. The other quantities are unchecked. Measured with Al alone, in other stacks: +40 mV for each 10¹⁴/cm² (Suarez-Segovia et al., IEEE Electron Device Letters), and +0.12 V for 0.56 nm of its oxide (Zheng et al., IEEE Transactions on Electron Devices, 2022). No measured shift was compared for Na.", "limits": "There is no silicon channel, gate metal or fixed charge, and the layer was put at the interface by hand. The potentials have no explicit long-range electrostatics. PET-MAD's energies favour large dipoles more than r²SCAN's do, so it probably exaggerates differences between layers. The slab's free faces can set its gap. The melt's height is fixed by an assumed volume for each oxide, which the added thickness mostly repeats.", "note": "This is one small glass. Its step scatters from glass to glass by 0.6 to 1.2 V, depending on the layer, so only the mean of many is a prediction. A state's shares are as the DFT code divides it among the atoms, and another division would give other shares.", "zero_of_the_shifts": "The blank only adds HfO₂ to HfO₂, which should shift nothing, yet its vacuum step lies 0.26 ± 0.05 V from that of the stack with no layer, for an unknown cause. So the zero of these shifts is unsure by about that much, and those from the blank were mostly more negative than the measured ones.", "threshold_shift_of_all_cells_V": {"mean": -0.811, "standard_error": 0.077, "cells": 125, "mean_from_the_stack_with_no_layer": -0.545}, "r2SCAN": {"vacuum_step_hafnia_less_silica_eV": -2.06, "slab_gap_eV": 3.503, "highest_filled_state_shares": {"Si": 0.04, "O": 0.93, "Hf": 0.01, "Al": 0.0, "Na": 0.02}, "lowest_empty_state_shares": {"Si": 0.0, "O": 0.4, "Hf": 0.59, "Al": 0.0, "Na": 0.0}, "threshold_shift_V": -0.082, "largest_force_left_eV_per_angstrom": 0.097, "dopants": {"Al": {"effective_coordination_number": 4.15, "oxygen_bond_angstrom": 1.801, "share_of_its_oxygens_on_Si": 0.2, "share_of_its_oxygens_on_Hf": 0.8}, "Na": {"effective_coordination_number": 3.46, "oxygen_bond_angstrom": 2.456, "share_of_its_oxygens_on_Si": 0.92, "share_of_its_oxygens_on_Hf": 0.42}}, "Si_O_Si_bridges": 42, "oxygens_on_one_Si": 12, "O_O_bonds": 0}, "structure_from_the_learned_potentials": {"cell_angstrom": [10.5, 10.5, 28.0], "elements": "Si Si O O O Si O Si Si O O Si O O Si O O O O O O Si O O Si Si Si Si O O O Si O O O O Si O Si O O O O O Si O O O Si O O Si O Si O O Si O O O Si O Si O O O O O Si O Si O Hf O Hf O O O O O O O O O Hf Hf Hf Hf O O O O O O O Hf Hf Hf O O O O O Hf Hf O O O O Hf O Hf O O O Hf O Hf Hf O Hf O O Hf O O O O Hf Hf Hf O Hf O O O O O Hf O Hf O O O Al Al O Na O Al Na Al O O O Na O O Na O", "tags": "1101001110111000010010110100001001100010000000110111110001011111001110111111111111212121212221121122212222212222121221221212122121211121211112221111111111111111", "positions_angstrom": [[9.54, 6.072, 12.256], [5.817, 7.596, 9.375], [6.332, 1.3, 5.03], [2.476, 5.004, 12.726], [5.314, 8.679, 8.238], [4.929, 1.329, 5.884], [3.85, 3.662, 10.976], [7.898, 4.169, 10.391], [4.383, 1.093, 13.024], [9.841, 3.925, 6.758], [6.305, 4.215, 10.657], [8.784, 1.385, 11.668], [1.26, 3.272, 11.236], [1.359, 10.039, 5.277], [8.41, 9.022, 7.225], [3.289, 8.158, 5.457], [5.456, 6.79, 6.254], [8.709, 5.447, 10.974], [3.045, 9.826, 7.47], [9.927, 9.384, 6.796], [4.551, 6.689, 9.865], [8.284, 3.799, 7.219], [2.029, 1.106, 9.836], [8.927, 1.312, 13.239], [10.483, 0.13, 5.922], [0.39, 8.573, 11.629], [7.74, 1.018, 5.805], [6.879, 6.454, 6.948], [4.402, 2.863, 5.964], [0.426, 1.409, 6.792], [3.125, 0.369, 12.153], [3.821, 6.833, 6.236], [3.861, 0.31, 5.194], [1.083, 7.191, 14.638], [9.053, 5.766, 15.622], [8.003, 7.577, 6.62], [0.567, 2.962, 7.184], [3.082, 6.84, 7.715], [0.84, 2.141, 10.153], [7.867, 2.301, 6.791], [8.279, 9.181, 8.817], [9.19, 0.723, 5.051], [6.716, 6.516, 8.568], [3.444, 5.372, 5.61], [4.472, 10.071, 8.243], [1.948, 3.514, 6.609], [6.091, 5.04, 16.023], [4.098, 10.186, 9.82], [2.856, 9.693, 5.84], [0.346, 6.943, 11.74], [8.336, 2.896, 11.271], [3.488, 5.83, 8.936], [6.667, 8.325, 10.572], [5.385, 6.471, 15.688], [8.104, 3.951, 8.811], [0.556, 2.949, 8.802], [3.469, 4.04, 6.56], [0.449, 9.369, 13.029], [7.447, 10.14, 6.587], [7.462, 10.343, 17.223], [5.296, 3.485, 11.694], [1.694, 9.119, 10.765], [2.431, 4.393, 11.229], [10.068, 4.871, 13.217], [3.98, 4.497, 8.065], [5.157, 0.792, 7.418], [2.301, 5.422, 9.963], [10.199, 1.221, 10.831], [2.716, 10.404, 10.658], [7.414, 4.981, 6.523], [8.023, 9.278, 10.392], [9.43, 8.82, 10.983], [7.589, 6.482, 18.939], [0.511, 8.266, 17.52], [7.58, 1.305, 18.765], [2.047, 4.145, 15.508], [7.57, 7.75, 17.405], [0.475, 3.17, 17.554], [5.424, 1.881, 11.974], [1.464, 9.827, 15.613], [5.955, 5.298, 18.876], [9.31, 2.616, 19.379], [2.376, 9.548, 22.961], [5.854, 7.849, 19.356], [2.374, 2.864, 21.435], [3.606, 4.297, 14.156], [5.873, 8.113, 21.441], [9.156, 9.056, 17.463], [4.124, 6.71, 20.955], [5.893, 2.583, 19.297], [9.376, 9.544, 22.966], [7.624, 9.232, 21.148], [2.373, 1.488, 22.908], [9.286, 7.886, 19.307], [2.162, 5.3, 19.11], [4.126, 0.199, 22.533], [2.324, 9.182, 17.234], [0.438, 5.456, 14.991], [2.374, 6.739, 22.911], [0.624, 9.232, 21.145], [0.627, 6.711, 20.954], [9.221, 8.676, 15.397], [0.624, 3.982, 21.143], [5.874, 2.865, 21.436], [7.625, 0.198, 22.534], [2.372, 4.297, 22.962], [7.623, 6.712, 20.955], [9.249, 5.34, 18.66], [4.123, 1.461, 20.952], [7.625, 5.448, 22.534], [0.627, 1.46, 20.95], [9.375, 2.864, 21.435], [7.756, 2.962, 17.425], [5.876, 4.293, 22.964], [4.192, 9.957, 17.306], [4.124, 5.448, 22.536], [7.626, 1.46, 20.951], [5.915, 9.074, 17.745], [0.625, 5.448, 22.533], [9.375, 6.735, 22.908], [0.68, 1.606, 18.879], [4.125, 3.982, 21.147], [0.904, 5.715, 17.047], [9.375, 8.114, 21.439], [5.879, 0.083, 19.132], [4.128, 9.234, 21.144], [9.374, 1.484, 22.904], [3.591, 2.282, 13.841], [2.376, 8.115, 21.438], [4.109, 1.167, 18.725], [0.625, 0.199, 22.531], [2.553, 7.822, 19.009], [3.999, 6.243, 18.84], [4.577, 2.153, 17.124], [5.874, 9.542, 22.97], [2.07, 0.201, 18.44], [9.375, 4.295, 22.962], [2.485, 2.522, 19.29], [5.689, 3.74, 17.51], [4.735, 7.268, 17.05], [0.622, 6.642, 18.772], [5.876, 1.482, 22.903], [7.625, 3.982, 21.145], [5.872, 6.734, 22.91], [2.02, 4.341, 17.386], [0.408, 8.782, 14.66], [9.599, 0.288, 18.459], [7.362, 10.419, 14.063], [5.139, 10.448, 13.806], [9.301, 3.735, 17.97], [7.98, 3.739, 13.773], [8.254, 7.153, 14.874], [4.148, 6.225, 14.702], [5.404, 4.229, 13.126], [3.825, 4.664, 17.504], [0.991, 1.148, 13.448], [6.492, 7.476, 15.033], [8.568, 7.014, 13.153], [4.569, 8.313, 13.443], [7.758, 0.252, 11.012]]}, "structure_after_r2SCAN": {"cell_angstrom": [10.5, 10.5, 28.0], "elements": "Si Si O O O Si O Si Si O O Si O O Si O O O O O O Si O O Si Si Si Si O O O Si O O O O Si O Si O O O O O Si O O O Si O O Si O Si O O Si O O O Si O Si O O O O O Si O Si O Hf O Hf O O O O O O O O O Hf Hf Hf Hf O O O O O O O Hf Hf Hf O O O O O Hf Hf O O O O Hf O Hf O O O Hf O Hf Hf O Hf O O Hf O O O O Hf Hf Hf O Hf O O O O O Hf O Hf O O O Al Al O Na O Al Na Al O O O Na O O Na O", "tags": "1101001110111000010010110100001001100010000000110111110001011111001110111111111111212121212221121122212222212222121221221212122121211121211112221111111111111111", "positions_angstrom": [[9.533, 6.035, 12.231], [5.808, 7.59, 9.364], [6.332, 1.3, 5.03], [2.482, 4.932, 12.739], [5.314, 8.679, 8.238], [4.929, 1.329, 5.884], [3.818, 3.608, 10.959], [7.867, 4.147, 10.38], [4.462, 0.989, 12.967], [9.841, 3.925, 6.758], [6.27, 4.176, 10.594], [8.773, 1.365, 11.655], [1.236, 3.256, 11.236], [1.359, 10.039, 5.277], [8.41, 9.022, 7.225], [3.289, 8.158, 5.457], [5.456, 6.79, 6.254], [8.675, 5.426, 10.969], [3.045, 9.826, 7.47], [9.927, 9.384, 6.796], [4.548, 6.683, 9.868], [8.284, 3.799, 7.219], [2.029, 1.101, 9.867], [8.936, 1.297, 13.23], [10.483, 0.13, 5.922], [0.384, 8.544, 11.615], [7.74, 1.018, 5.805], [6.879, 6.454, 6.948], [4.402, 2.863, 5.964], [0.426, 1.409, 6.792], [3.151, 0.298, 12.157], [3.821, 6.833, 6.236], [3.861, 0.31, 5.194], [1.148, 7.133, 14.677], [9.145, 5.687, 15.588], [8.003, 7.577, 6.62], [0.567, 2.962, 7.184], [3.082, 6.84, 7.715], [0.83, 2.128, 10.145], [7.867, 2.301, 6.791], [8.279, 9.181, 8.817], [9.19, 0.723, 5.051], [6.716, 6.516, 8.568], [3.444, 5.372, 5.61], [4.472, 10.071, 8.243], [1.948, 3.514, 6.609], [6.177, 4.887, 16.027], [4.093, 10.17, 9.818], [2.856, 9.693, 5.84], [0.334, 6.913, 11.721], [8.293, 2.877, 11.286], [3.484, 5.828, 8.932], [6.655, 8.311, 10.582], [5.451, 6.309, 15.681], [8.104, 3.951, 8.811], [0.556, 2.949, 8.802], [3.469, 4.04, 6.56], [0.455, 9.311, 13.034], [7.447, 10.14, 6.587], [7.514, 10.161, 17.196], [5.284, 3.417, 11.629], [1.67, 9.105, 10.746], [2.418, 4.364, 11.219], [10.09, 4.832, 13.173], [3.98, 4.497, 8.065], [5.157, 0.792, 7.418], [2.302, 5.412, 9.97], [10.168, 1.218, 10.798], [2.714, 10.374, 10.657], [7.414, 4.981, 6.523], [8.014, 9.266, 10.388], [9.411, 8.803, 11.001], [7.644, 6.278, 18.91], [0.571, 8.086, 17.511], [7.64, 1.102, 18.734], [2.071, 3.997, 15.447], [7.64, 7.565, 17.39], [0.548, 2.98, 17.533], [5.423, 1.814, 11.879], [1.433, 9.772, 15.644], [6.01, 5.088, 18.858], [9.376, 2.417, 19.354], [2.443, 9.311, 22.938], [5.927, 7.64, 19.34], [2.441, 2.627, 21.412], [3.655, 4.179, 14.114], [5.94, 7.876, 21.418], [9.217, 8.876, 17.457], [4.191, 6.472, 20.932], [5.958, 2.38, 19.274], [9.442, 9.307, 22.942], [7.69, 8.994, 21.125], [2.44, 1.251, 22.884], [9.344, 7.671, 19.288], [2.217, 5.088, 19.062], [4.193, -0.038, 22.509], [2.359, 9.006, 17.172], [0.512, 5.372, 14.932], [2.441, 6.501, 22.887], [0.691, 8.994, 21.122], [0.694, 6.474, 20.931], [9.262, 8.577, 15.387], [0.691, 3.744, 21.119], [5.941, 2.628, 21.412], [7.692, -0.04, 22.51], [2.439, 4.059, 22.938], [7.689, 6.474, 20.931], [9.301, 5.134, 18.634], [4.19, 1.223, 20.928], [7.692, 5.211, 22.511], [0.694, 1.222, 20.926], [9.441, 2.627, 21.412], [7.824, 2.77, 17.4], [5.942, 4.056, 22.941], [4.238, 9.743, 17.303], [4.191, 5.211, 22.513], [7.692, 1.223, 20.927], [5.971, 8.876, 17.73], [0.692, 5.21, 22.51], [9.442, 6.498, 22.885], [0.749, 1.404, 18.85], [4.192, 3.745, 21.124], [0.955, 5.548, 17.006], [9.441, 7.877, 21.416], [5.944, -0.124, 19.116], [4.194, 8.997, 21.121], [9.441, 1.247, 22.88], [3.687, 2.155, 13.84], [2.442, 7.877, 21.415], [4.166, 0.948, 18.692], [0.692, -0.038, 22.508], [2.61, 7.613, 18.993], [4.05, 6.033, 18.812], [4.668, 1.934, 17.107], [5.941, 9.305, 22.946], [2.117, -0.008, 18.413], [9.442, 4.057, 22.939], [2.552, 2.295, 19.282], [5.755, 3.549, 17.484], [4.805, 7.067, 17.053], [0.681, 6.444, 18.737], [5.942, 1.245, 22.879], [7.692, 3.745, 21.122], [5.938, 6.496, 22.887], [2.065, 4.171, 17.316], [0.439, 8.705, 14.648], [9.646, 0.091, 18.466], [7.471, 10.415, 14.245], [5.288, 10.349, 13.689], [9.37, 3.53, 17.949], [8.094, 3.55, 13.673], [8.305, 7.052, 14.871], [4.221, 6.071, 14.694], [5.422, 4.146, 13.068], [3.881, 4.458, 17.449], [1.166, 1.04, 13.496], [6.54, 7.353, 15.043], [8.563, 6.965, 13.143], [5.154, 8.113, 13.178], [7.75, 0.239, 11.002]]}, "run_times": ["melt and quench of 2 cells with the learned potential PET-MAD, 64 runs (160 atoms): 2,497 to 6,176 s each on 4 vCPUs (AMD EPYC, Intel Xeon).", "r²SCAN relaxation, 125 runs (160 atoms): 102 to 936 s each on 16 vCPUs (AMD EPYC, Intel Xeon).", "HSE06 single point, 4 runs (160 atoms): 386 to 855 s each on 16 vCPUs (AMD EPYC, Intel Xeon)."]}